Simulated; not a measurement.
{"formula": "Fe2Si", "space_group": "P-3m1", "property": "dilute substitutional solute", "of": {"solute": "P"}, "method": {"name": "r²SCAN supercell, relaxed in a fixed cell and corrected for its strain", "program": "dft", "known_error": "In pure non-magnetic metals, plain r²SCAN missed 22 measured heats of solution by 0.13 eV on average and up to 0.5, 32 changes of volume by 0.6 Å³ and up to 3.8, with transition metals' the worst, and 18 bindings with a vacancy by 0.07 eV and up to 0.2, and all three heats at saturation were 0.3 to 0.7 eV too high; no compound was checked; no magnet was checked in this functional."}, "notes": ["One atom of P took the place of one of Si or Fe in an antiferromagnetic supercell of 84 atoms that repeats every 10.3 Å, and the atoms were relaxed in the fixed cell. Each of four unlike sites was calculated.", "An element's sites are numbered in the order in which the structure lists them.", "The remaining notes are on the crystal's structure and ground state.", "r²SCAN puts the magnetic metals Cr, Fe and Co too low in energy beside many of their compounds, so one that has been made can seem unstable, most of all where that element is among its competing phases.", "r²SCAN can give a metal moments that are too large, or that the real one lacks, and can choose the wrong order."], "values": {"replaces": "Si", "heat_of_solution_from_its_element_eV": -0.04, "chemical_potential_of_the_replaced_atom_for_that_heat_from_its_element_eV": -0.39, "heat_of_solution_at_saturation_eV": 0.69, "change_of_volume_Å3_per_solute_atom": -0.3}, "structure": {"cell": {"a": 3.898, "c": 4.813}, "sites": [["Fe", "1a", 0, 0, 0], ["Fe", "1b", 0, 0, 0.5], ["Fe", "2d", "1/3", "2/3", 0.1789], ["Si", "2d", "1/3", "2/3", 0.6797]], "relaxed_in": "r²SCAN", "starting_structure": "a calculated one from the Materials Project"}, "ground_state": {"method": "r²SCAN", "program": "dft", "energy_above_hull_meV_per_atom": 28, "magnetic_order": "antiferromagnetic"}, "notes_on_the_results": {"notes": ["Its heat of solution on Si is −0.04 eV, counted from black P (space group Cmce; measured enthalpies usually start from red P or else from white P, which lies higher), so dissolving it gives off heat. By these energies the host lies above a mixture of other phases, and so can't grow in equilibrium. The conditions that those would set stand in for its growth, with a chemical potential, counted from the element at 0 K, of −0.39 eV for Si. The heat would be 0.09 eV on Fe1, 1.68 eV on Fe2 and 2.08 eV on Fe3. At saturation the heat on Si is 0.69 eV, with chemical potentials, counted from the elements at 0 K, of −0.74 eV for P and −0.39 eV for Si, in equilibrium with solid FeSi from the Materials Project and solid FeP from the Materials Project. The higher the heat at saturation, the less dissolves. The host lies 28 meV per atom above its competing phases of other formulas, and is taken as level with them for the chemical potentials, which is a convention: setting them by the host and some of those phases could move a heat by many times that much.", "With the P on Si, relaxing moves the nearest atoms: 11 Fe by 0.02 Å inwards on average. The P ends 0.03 Å off the site, and as nearest neighbours has 11 Fe at 2.30 to 2.74 Å. By the cell's stress and the host's bulk modulus, each atom of P would shrink the crystal by 0.3 Å³, or 3% of a mean atom's volume. The P has next to no moment.", "On Fe1 the P would change the volume by −2.4 Å³, and has 8 Fe at 2.32 Å and 6 Si at 2.79 Å. On Fe2 it would change the volume by +8.4 Å³, and has 8 Fe at 2.36 to 2.68 Å and 6 Si at 2.55 Å. On Fe3 it would change the volume by +7.4 Å³, and has 5 Si at 2.40 to 2.72 Å and 6 Fe at 2.43 to 2.46 Å.", "No site between the atoms was calculated. Each cell was relaxed again after the P had been pushed 0.3 Å off its place, so that no symmetry could hold it. That gained no more than 0.02 eV. A lower form may still have been missed. Zero-point motion and the entropy of vibrations are left out."]}, "run_times": {"this_property": ["Choice of a supercell: 2 s on 16 vCPUs (AMD EPYC).", "r²SCAN single point (12 atoms, 1,260 k-points, spin-polarised): 83 s on 16 vCPUs (AMD EPYC).", "r²SCAN single point, 3 runs (spin-polarised): from 97 s (12 atoms, 1,260 k-points) to 9.8 min (84 atoms, 180 k-points) on 16 vCPUs (AMD EPYC), summing to 13 min.", "r²SCAN single point, 3 runs (84 atoms, 180 k-points, spin-polarised): 6.2 to 16 min each on 32 vCPUs, summing to 32 min.", "r²SCAN relaxation in a fixed cell, 12 runs (84 atoms, 3×3×3 k-mesh, spin-polarised): from 2.1 min (4 steps) to 9.6 min (8 steps) on 16 vCPUs (AMD EPYC), summing to 62 min.", "Together these used 37 vCPU-hours.", "Its runs, timed or not, include those on the perfect crystal, but not any shared ones behind its elements' energies and its competing phases."]}}